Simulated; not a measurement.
{"formula": "SrNi2Sb2", "space_group": "I4/mmm", "property": "phonon-limited electrical resistivity", "method": {"name": "An attempt at harmonic phonons and their coupling to the electrons by linear response in r²SCAN, without spin–orbit coupling", "program": "dft", "known_error": "In our tests, several metals that have been made had an imaginary phonon in PBEsol, and of the 48 that didn't, three had one in r²SCAN."}, "values": {"resistivity_300K_microohm_cm": null}, "structure": {"cell": {"a": 4.433, "c": 10.82}, "sites": [["Sr", "2a", 0, 0, 0], ["Ni", "4d", 0, 0.5, 0.25], ["Sb", "4e", 0, 0, 0.359]], "relaxed_in": "r²SCAN", "starting_structure": "a calculated one from the Materials Project"}, "ground_state": {"method": "r²SCAN", "program": "dft", "energy_above_hull_meV_per_atom": 12, "magnetic_order": "none"}, "notes_on_the_results": {"notes": ["No value is given. In r²SCAN it has an imaginary harmonic phonon, of 6.3i meV at Γ. The crystal may distort, or be held by its atoms' own motion, or the functional may be wrong. Over the two modes of that frequency, Ni has 68% of the atoms' mean square displacement and Sb 32%. That displacement is 100% in the plane of a and b. Of the mean square motion between Ni and its nearest neighbours (Sb), 3% is along the bonds and the rest across them.", "The remaining notes are on the crystal's structure and ground state.", "The crystal lies 12 meV per atom above another structure of this formula, one from our own calculations in space group C2/m."]}, "run_times": {"this_property": ["r²SCAN single point, 2 runs (5 atoms): 4 s (75 k-points) and 9 s (864 k-points) on 4 vCPUs (AMD EPYC).", "r²SCAN relaxation (5 atoms, 400 k-points, 2 steps): 8 s on 4 vCPUs (AMD EPYC).", "r²SCAN DFPT electron–phonon coupling with its ground state, Boltzmann resistivity and Eliashberg equations, stopped early after an imaginary phonon (5 atoms, 432 k-points, 16-point q-mesh): 52 s on 60 vCPUs (Intel Xeon).", "Together these used 53 vCPU-minutes."]}}